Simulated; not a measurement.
{"formula": "Y4GeCBi", "space_group": "Cmcm", "property": "optical response and colour of a metal", "method": {"name": "r²SCAN", "program": "dft", "known_error": "In our tests on 21 metals, its reflectance near 633 nm missed the measured one by 4 percentage points in the median, but by 19 to 28 in copper, TiN and AuAl₂, and in an earlier test by 38 in VN."}, "notes": ["The spectrum is that of independent particles, without local fields or spin–orbit coupling. The free electrons' damping isn't calculated, but taken as 0.1 eV. The transitions between bands are smeared by 0.1 eV, and their lifetimes, which would smooth peaks and dips, are left out.", "A reflectance is a flat surface's at normal incidence, and the colour is that of its mirror reflection in daylight. They and ε are means over polarisations. The film is free-standing and has that mean ε, and the sunlight is AM1.5G. The sphere is far smaller than the wavelength, and a value for a range is a mean over photon energy.", "The lowest plasmon is taken as the first energy at which ε₁ rises through zero with an ε₂ under 2, or under 5 if that zero is sharp. The strongest peak of energy loss can lie far higher. Over 8 eV ε₁ often grazes zero, so the plasmon can be many eV wide, and another zero could have counted. Its energy hasn't been tested against measurement."], "values": {"unscreened_plasma_energy_of_free_electrons_eV": 2.41, "polarisation_of_plasmon_and_onset": "none, as they are those of the mean ε", "lowest_plasmon_eV": 14.31, "interband_onset_eV": null, "reflectance_percent": {"450 nm": 39, "550 nm": 41, "633 nm": 39, "650 nm": 38}, "permittivity_at_633_nm": {"ε1": 8.6, "ε2": 11}, "interband_ε2": {"0.5 eV": 29, "0.75 eV": 20, "1 eV": 14, "1.25 eV": 11, "1.5 eV": 9.7, "2 eV": 12, "3 eV": 12, "5 eV": 9.1}, "colour_CIELAB": {"L*": 70, "a*": -2, "b*": 2, "C*": 3}, "sunlight_absorbed_by_an_opaque_piece_percent": 58, "daylight_through_a_10_nm_film_percent": 33, "width_of_hyperbolic_range_eV": 0.0, "absorption_of_a_small_sphere_in_water_um2_per_um3": {"400 to 700 nm": 14, "700 to 1350 nm": 7.7}, "mean_interband_ε2_from_800_to_2500_nm": 16}, "structure": {"cell": {"a": 6.737, "b": 15.532, "c": 6.753}, "sites": [["Y", "4c", 0, 0.0827, 0.25], ["Y", "4c", 0, 0.4057, 0.25], ["Y", "8d", 0.25, 0.25, 0], ["Ge", "4c", 0, 0.8861, 0.25], ["C", "4c", 0, 0.2468, 0.25], ["Bi", "4c", 0, 0.6048, 0.25]], "relaxed_in": "r²SCAN", "starting_structure": "a calculated one from the Alexandria database"}, "ground_state": {"method": "r²SCAN", "program": "dft", "energy_above_hull_meV_per_atom": 30, "magnetic_order": "none"}, "notes_on_the_results": {"notes": ["The free electrons' plasma energy is 2.41 eV (2.4 along a, 2.4 along b and 2.5 along c). The mean ε₁ first rises through zero at 0.99 eV, but with an ε₂ of 14 that is too damped to count as a plasmon. The lowest zero that is sharp, or has little loss, is the plasmon at 14.31 eV.", "Up to 8 eV, the mean ε₂ of the transitions between bands has a local peak of 13 at 2.2 eV. It is already over 1 at 0.3 eV, the lowest energy that is looked at, so no onset is given. A clear window, in which it stays under 1 just above the plasmon, is looked for only where the plasmon lies under 5 eV.", "At 633 nm, depending on the polarisation, it reflects 39% along a, 41% along b and 37% along c, a contrast of 4 points.", "The absorption of a small sphere of it in water has no strong, clear peak between 0.5 and 5 eV, but rises to 53 μm² per μm³ by 5 eV. The sphere's plasmon needs ε₁ near −3.5 and a small ε₂.", "From 4.51 eV to 5.80 eV, ε₁ is negative for one polarisation and positive for another, and that is the widest of several such stretches. But to count as hyperbolic it has to be larger in size than ε₂ in both, and no such range is 0.05 eV wide. Within that stretch it comes nearest at 4.84 eV, where ε is −1.6 + 9.3i along a, 2.1 + 8.5i along b and −2.3 + 9.3i along c."]}, "run_times": {"this_property": ["r²SCAN single point with independent-particle optics (14 atoms, 200 k-points, 100-point k-mesh for the optics, 217 bands, k·p interpolation between the k-points): 2.3 min on 4 vCPUs (AMD EPYC)."]}}